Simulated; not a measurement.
{"formula": "SrIrAl4", "space_group": "Pmma", "property": "Mössbauer parameters", "of": {"nucleus": "193Ir"}, "method": {"name": "r²SCAN", "program": "dft", "known_error": "These runs use's own PAW data, which differ from the ground state's."}, "notes": ["Spin–orbit coupling is left out, which can move the gradients at and beside Ir. In our tests it moved some heavy elements' by next to nothing, and Bi's in Bi₂Se₃ by over half."], "structure": {"cell": {"a": 7.943, "b": 4.113, "c": 7.306}, "sites": [["Sr", "2e", 0.25, 0, 0.3912], ["Ir", "2e", 0.25, 0, 0.8217], ["Al", "2a", 0, 0, 0], ["Al", "2f", 0.25, 0.5, 0.0489], ["Al", "4j", 0.0695, 0.5, 0.7186]], "relaxed_in": "r²SCAN", "starting_structure": "a calculated one from the Alexandria database"}, "values": {"sites": {"Ir": {"isomer_shift_mm_per_s": 0.8, "quadrupole_splitting_mm_per_s": -1.31, "Vzz_1e21_V_per_m2": -7.86, "asymmetry": 0.72, "Vzz_axis": "along b"}}}, "ground_state": {"method": "r²SCAN", "program": "dft", "energy_above_hull_meV_per_atom": 13, "magnetic_order": "none"}, "notes_on_the_results": {"notes": ["The parameters are for atoms at rest. Velocities are for the γ ray of 73 keV. The splitting has the sign of eQVzz, for the ground level's tabulated quadrupole moment Q of +751 mb (Stone, IAEA, INDC(NDS)-0833, 2021).", "At Ir, a coarser mesh of k-points changes the quadrupole splitting by 0.11 mm/s.", "By Löwdin's projections in the DFT code, Ir's d orbitals hold 8.21 electrons, and dxy + dx²−y² − (dxz + dyz)/2 − dz² is +0.03, with z along the axis of Vzz. These counts move charge from anions to cations, so they compare only between sites with like neighbours, and to about 0.03 electron. A positive imbalance makes Vzz more positive, but uneven p orbitals, which aren't counted, often outweigh it.", "The isomer shift is against Ir metal, from the density at the nucleus by a straight line that is fitted to the measured shifts of 7 sites. So few sites make the known error itself unsure, and five of them are complex ions, which we calculated in salts of our own choice."]}, "run_times": {"this_property": ["r²SCAN single point with electric field gradients (12 atoms, 792 k-points): 35 s on 4 vCPUs (Intel Xeon).", "r²SCAN single point with electric field gradients on a coarser k-mesh as a check (12 atoms, 360 k-points): 51 s on 4 vCPUs (Intel Xeon).", "r²SCAN single point (12 atoms, 360 k-points): 28 s on 4 vCPUs (AMD EPYC).", "Together these used 7.6 vCPU-minutes."]}}